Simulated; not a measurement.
{"formula": "C6H8AuN3", "space_group": "C2/m", "property": "relaxed structure and formation energy", "method": {"name": "r²SCAN+rVV10", "program": "dft", "known_error": "On molecular and organic crystals with hydrogen in our tests, none with a Hubbard U, it put 14 formation energies 0.1 eV per atom below their measured enthalpies, and made volumes 5% too small, on average. Its competing phases and elements may have used any of our builds. Put on one zero, their energies agreed within 0.13 meV per atom in nine of ten, but about one magnetic run in fifty ended in another state."}, "notes": ["The values with spin–orbit coupling rest on a further run, with no atom moved. All the others leave it out.", "The hull is built from a list of measured and predicted phases of these elements, in the same method. Most of those were relaxed by a learned potential and then loosely by DFT, which in a few left the potential's cell as it was.", "In our tests the cohesive energies of 22 transition metals missed by 0.4 eV per atom on average, and a compound carries its elements' errors in proportion.", "The formation energy leaves out zero-point energy, which matters with so much hydrogen.", "The cohesive energy is relative to free atoms, and not to free molecules.", "An organic compound can lie far above the hull and still keep, since its bonds change only over high barriers.", "The groups are judged by their atoms' distances, and leave out bonds to metals.", "A label such as Au1 counts that element's sites, in the structure's order.", "The formation energy is relative to fcc Au, graphite, N₂ molecules and H₂ molecules.", "Our list of phases has no other structure of this formula, so none was compared.", "With spin–orbit coupling a gap in r²SCAN+rVV10 is usually too narrow, so it needn't be nearer the real one than the gap without."], "caution": "Some of these results are doubtful; see the notes after them.", "values": {"formation_energy_eV_per_atom": 0.013, "energy_above_hull_meV_per_atom": 231, "cohesive_energy_eV_per_atom": 4.61, "band_gap_eV": 1.85, "gap_is_direct": true, "least_direct_gap_eV": 1.85, "density_g_per_cm3": 2.94, "volume_Å3_per_atom": 10.02, "magnetic_order": "none", "formation_energy_with_spin_orbit_eV_per_atom": 0.013, "band_gap_with_spin_orbit_eV": 1.69, "least_direct_gap_with_spin_orbit_eV": 1.69, "covalent_groups_of_non_metals_per_formula_unit": {"CN": 1, "C5H8N2": 1}, "dimensions_of_bonding": 0, "is_polar": false, "nearest_neighbours_Å": {"C–H": 1.08, "C–N": 1.16, "Au–C": 1.98}, "neighbours": {"Au1 and Au2": "2 C at 1.98 to 2.02 Å (180° apart)", "C1": "1 N at 1.16 Å and 1 Au at 1.98 Å (N–C–Au 177°)", "C2 and C3": "1 H at 1.08 Å, 1 C at 1.36 Å and 1 N at 1.38 Å (C–C–N 106 to 107°)", "C4 and C6": "3 H at 1.09 Å and 1 N at 1.45 Å", "C5": "2 N at 1.35 Å (105° apart) and 1 Au at 2.02 Å", "N1": "1 C at 1.16 Å", "N2 and N3": "3 C at 1.35 to 1.45 Å", "H1, H2, H3, H4, H5 and H6": "1 C at 1.08 to 1.09 Å"}, "shortest_distances_of_other_pairs_Å": {"Au–Au": 3.08}, "lowest_mixture_of_other_formulas": [{"formula": "NH3", "space_group": "P2_13", "share_of_atoms": 0.556, "formation_energy_eV_per_atom": -0.365, "structure_is_from": "the Materials Project"}, {"formula": "C", "share_of_atoms": 0.319}, {"formula": "C3H6N6", "space_group": "P2_1/c", "share_of_atoms": 0.069, "formation_energy_eV_per_atom": -0.23}, {"formula": "Au", "share_of_atoms": 0.056}], "energy_above_that_mixture_meV_per_atom": 231}, "measured": ["Measured at 100 K: a = 15.634 Å, b = 6.301 Å, c = 8.065 Å and β = 108.22° (Chen et al., Chemical Science, 2014; COD 1513857). The relaxed volume is 4.4% smaller. In the measured cell, the relaxed fractional coordinates put every atom but H within 0.16 Å of its measured place, and every H within 0.35 Å. A measured place of H is often rough, above all where it was found with X-rays, which hardly see H and put it too near the atom that it is bonded to.", "Measured: volume 10.48 Å³/atom (100 K, diffraction)."], "structure": {"cell": {"a": 15.543, "b": 6.16, "c": 7.901, "beta": 107.56}, "sites": [["Au", "2a", 0, 0, 0], ["Au", "2b", 0, 0.5, 0], ["C", "4i", 0.0576, 0, 0.2609], ["C", "4i", 0.2192, 0, 0.9197], ["C", "4i", 0.2478, 0, 0.0998], ["C", "4i", 0.2965, 0, 0.6834], ["C", "4i", 0.371, 0, 0.0069], ["C", "4i", 0.3993, 0, 0.3326], ["N", "4i", 0.0948, 0, 0.4127], ["N", "4i", 0.2956, 0, 0.866], ["N", "4i", 0.3408, 0, 0.1504], ["H", "4i", 0.1522, 0, 0.8262], ["H", "4i", 0.2102, 0, 0.1944], ["H", "4i", 0.3665, 0, 0.684], ["H", "4i", 0.4687, 0, 0.3282], ["H", "8j", 0.1117, 0.3538, 0.5984], ["H", "8j", 0.238, 0.3566, 0.3851]], "relaxed_in": "r²SCAN+rVV10", "before_relaxation": {"source": "a measured one from the Crystallography Open Database", "space_group": "C2/m", "cell": {"a": 15.634, "b": 6.301, "c": 8.065, "beta": 108.22}, "sites": [["Au", "2a", 0, 0, 0], ["Au", "2b", 0, 0.5, 0], ["C", "4i", 0.0538, 0, 0.2587], ["C", "4i", 0.2228, 0, 0.9177], ["C", "4i", 0.2484, 0, 0.0811], ["C", "4i", 0.2989, 0, 0.6832], ["C", "4i", 0.3707, 0, 0.0017], ["C", "4i", 0.3979, 0, 0.3204], ["N", "4i", 0.0885, 0, 0.4069], ["N", "4i", 0.2975, 0, 0.8618], ["N", "4i", 0.3405, 0, 0.1416], ["H", "4i", 0.162, 0, 0.8444], ["H", "4i", 0.21, 0, 0.1519], ["H", "4i", 0.3601, 0, 0.682], ["H", "4i", 0.4598, 0, 0.3237], ["H", "8j", 0.114, 0.3756, 0.6216], ["H", "8j", 0.2313, 0.3756, 0.3755]]}}, "notes_on_the_results": {"notes": ["DFT reaches this structure both by itself and after a learned potential has taken the relaxation's first steps. No distortion of lower symmetry was looked for, except any that an order of spins or orbitals brings, so the crystal may be unstable against one.", "The strongest bonds, judged by their lengths, form separate AuC₁₀N₄H₁₆ and AuC₂N₂ groups, and the shortest contact between those is H–H at 2.18 Å. That joins two of one kind of part, and not parts of different kinds. Between atoms other than H it is Au–Au at 3.08 Å.", "No moments survive from a start with parallel spins.", "The band gap is direct, at the zone-boundary point k = (1, 0, −0.5). Here k is in the reciprocal axes of the conventional cell.", "In our tests on crystals of molecules, so narrow a gap in r²SCAN+rVV10 was typically 25 to 40% narrower than HSE06's."]}, "run_times": {"relaxation_and_ground_state": ["The learned potential PET-MAD, first guess at the structure, which DFT may not use (36 atoms): 55 s on 4 vCPUs (AMD EPYC).", "r²SCAN+rVV10 single point, 2 runs (36 atoms, 30 k-points, spin-polarised): 9 to 10 s each on 16 vCPUs (AMD EPYC).", "r²SCAN+rVV10 single point (36 atoms, 16 k-points): 11 s on 4 vCPUs (AMD EPYC).", "r²SCAN+rVV10 relaxation, 5 runs (36 atoms): from 11 s (36 k-points, 5 steps) to 19 s (16 k-points, 9 steps) on 16 vCPUs (AMD EPYC), summing to 74 s.", "r²SCAN+rVV10 single point with band energies, 2 runs (36 atoms, 36 k-points): 9 s (bands at 17 k-points) and 13 s (bands at 85 k-points) on 16 vCPUs (AMD EPYC).", "r²SCAN+rVV10+SOC single point with band energies, 2 runs (36 atoms, 16 k-points): 13 s (bands at 11 k-points) and 18 s (with a search for the band edges over many further k-points) on 16 vCPUs (AMD EPYC).", "Together these used 43 vCPU-minutes."]}}